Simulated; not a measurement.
{"formula": "Cs6Ag2Br3Cl", "space_group": "C2/m", "property": "Bader charges", "method": {"name": "r²SCAN+rVV10, with Bader's analysis of the density", "program": "our DFT code", "known_error": "In our tests on over 100 crystals, our DFT code's and VASP's mean charges of an element differed by 0.01 e in the median, and by about 0.3 e at most, in perchlorates, where our DFT code's match a calculation with all the electrons."}, "notes": ["Sites are numbered by element in the order of the structure's list, and are given only where an element's atoms differ by 0.05 e or more.", "A Bader charge is not an oxidation state: in a salt it's usually smaller, and in an alloy it also counts how the atoms share the space.", "Our own script averages the atoms' charges, and gives any maximum of the density on a bond between two like atoms of a non-metal or metalloid to those atoms.", "The remaining notes are on the crystal's structure and ground state.", "r²SCAN+rVV10 puts Cu's and Ag's filled d levels too high, so such a compound's gap is typically 1 to 2 eV too narrow, and can close."], "values": {"mean_charges_e": {"Cs": 0.8, "Ag": -0.71, "Br": -0.84, "Cl": -0.87}, "charges_of_unlike_sites_e": {"Cs1": 0.78, "Cs2": 0.8, "Cs3": 0.83}, "mean_basin_volumes_Å3": {"Cs": 42.2, "Ag": 54.5, "Br": 48.9, "Cl": 42.4}}, "structure": {"cell": {"a": 22.381, "b": 5.093, "c": 10.308, "beta": 103.99}, "sites": [["Cs", "4i", 0.1639, 0, 0.0957], ["Cs", "4i", 0.1627, 0, 0.5806], ["Cs", "4i", 0.4979, 0, 0.7392], ["Ag", "4i", 0.3325, 0, 0.1593], ["Br", "2a", 0, 0, 0], ["Br", "4i", 0.3313, 0, 0.6585], ["Cl", "2c", 0, 0, 0.5]], "relaxed_in": "r²SCAN+rVV10", "starting_structure": "a calculated one from the Alexandria database"}, "ground_state": {"method": "r²SCAN+rVV10", "program": "our DFT code", "energy_above_hull_meV_per_atom": 116, "magnetic_order": "none"}, "notes_on_the_results": {"notes": ["The basins leave out 3% of the cell, where the density is under 0.001 electrons per bohr³."]}, "run_times": {"this_property": ["Our DFT code, r²SCAN+rVV10 single point with Bader charges (12 atoms, 80 k-points): 21 s on 16 vCPUs (Intel Xeon)."]}}